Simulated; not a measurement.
{"formula": "Rh2MnGe", "space_group": "Fm-3m", "property": "relaxed structure and ground state", "method": {"name": "r²SCAN+rVV10", "program": "dft", "in_general": "The crystal is relaxed with density functional theory in a plane-wave PAW code, using r²SCAN+rVV10, with spin. That is r²SCAN, a meta-GGA functional, with the nonlocal rVV10 term for dispersion forces. DFT starts from a learned potential's guess (PET-MAD or PET-OMat) where that lies near the starting structure, and from the starting structure too where the guess goes far. A few collinear magnetic orders are tried wherever a moment survives, and the relaxation keeps the starting symmetry unless such an order lowers it. All this is at 0 K, for perfectly ordered crystals, without zero-point energy, spin–orbit coupling or a Hubbard U.", "caveats": ["In our tests, without rVV10, r²SCAN made most magnetic metals' net moments too large, a few by over half. A weak moment can be several times too large, and even a large one may not be real."]}, "notes": ["In our tests, without rVV10, r²SCAN made most magnetic metals' net moments too large, a few by over half. A weak moment can be several times too large, and even a large one may not be real."], "structure": {"cell": {"a": 6.016}, "sites": [["Rh", "8c", 0.25, 0.25, 0.25], ["Mn", "4a", 0, 0, 0], ["Ge", "4b", 0.5, 0.5, 0.5]], "relaxed_in": "r²SCAN+rVV10", "starting_structure": "a calculated one from the Materials Project", "before_relaxation": {"space_group": "Fm-3m", "cell": {"a": 6.041}, "sites": [["Rh", "8c", 0.25, 0.25, 0.25], ["Mn", "4a", 0, 0, 0], ["Ge", "4b", 0.5, 0.5, 0.5]]}}, "values": {"volume_Å3_per_atom": 13.61, "density_g_per_cm3": 10.17, "formation_energy_eV_per_atom": -0.598, "cohesive_energy_eV_per_atom": 5.39, "band_gap_eV": 0.0, "magnetic_order": "ferromagnetic", "net_spin_moment_μB_per_formula_unit": 5.01, "largest_atomic_spin_moment_μB": 3.85}, "notes_on_the_results": {"notes": ["Relaxed Rh₂MnGe: space group Fm-3m, 4 atoms in the primitive cell, 13.61 Å³ per atom, 10.17 g/cm³", "Neighbours: Rh has 4 Ge at 2.61 Å, 4 Mn at 2.61 Å and 6 Rh at 3.01 Å. Mn has 8 Rh at 2.61 Å and 6 Ge at 3.01 Å. Ge has 8 Rh at 2.61 Å and 6 Mn at 3.01 Å.", "Formation energy: −0.598 eV per atom, from fcc Rh (space group Fm-3m), antiferromagnetic δ-Mn (space group Im-3m, lower in r²SCAN+rVV10 than its usual form) and Ge (space group Fd-3m).", "Magnetism: ferromagnetic, with a net moment of 5.01 μB per formula unit (μ₀M = 1.073 T). The moments within atomic spheres, whose radii are about 0.4 of each atom's shortest bond and so grow with it, are Rh 0.55, Mn 3.85 μB.", "This is the lowest state found from six collinear starts. On the structure relaxed from parallel spins, rougher runs with fewer k-points give the states these energies in meV per Mn, by the share of Mn–Mn pairs that are opposed: parallel, 0; 1/4 at 4.25 Å and half at 6.02 Å, +103; 2/3 at 4.25 Å and 1/3 at 6.02 Å, +134; half at 4.25 Å and all at 6.02 Å, +141. With each relaxed and with the full k-points, the best other state of this shape lies 153 meV per Mn higher. One opposed order ends in a cell of another shape, which differs from this one by a strain of up to 9%, and lies 58 meV per Mn above this state. That isn't a coupling of the spins, and isn't counted as one. An order that turns over less often, as with two layers up and two down, or unevenly, as with one spin in four, lies closer to parallel spins, at +103 meV per Mn in the rougher runs, but isn't counted as the best other state. At least one more order whose period is longer than the shortest in its direction lies closer too, and isn't counted either. The list leaves out further states, from +151 up.", "Band gap (r²SCAN+rVV10): none, so it is a metal. The density of states at the Fermi level, averaged over about 0.1 eV, is 0.28 per eV per atom. Its spin polarisation is 83%, in favour of the majority spin."]}, "run_times": {"this_calculation": ["r²SCAN+rVV10 single point, 5 runs (spin-polarised): from 8 s (4 atoms, 6×6×6 k-mesh) to 26 s (16 atoms, 128 k-points, light settings) on 4 vCPUs (Intel Xeon), summing to 71 s.", "r²SCAN+rVV10 single point, 3 runs (spin-polarised): from 5 s (16 atoms, 128 k-points, light settings) to 5 s (8 atoms, 810 k-points) on 16 vCPUs (AMD EPYC), summing to 15 s.", "r²SCAN+rVV10 relaxation (4 atoms, 9×9×9 k-mesh, spin-polarised, 5 steps): 13 s on 4 vCPUs (Intel Xeon).", "r²SCAN+rVV10 relaxation, 4 runs (spin-polarised): from 7 s (4 atoms, 16×16×16 k-mesh, 4 steps) to 14 s (8 atoms, 360 k-points, 8 steps) on 16 vCPUs (AMD EPYC), summing to 40 s.", "r²SCAN+rVV10 single point (4 atoms, 8×8×8 k-mesh, spin-polarised, light settings): 12 s on 4 vCPUs (Intel Xeon).", "r²SCAN+rVV10 single point with band energies (4 atoms, 16×16×16 k-mesh, bands at 145 k-points, spin-polarised): 21 s on 4 vCPUs (Intel Xeon).", "Together these used 22 vCPU-minutes."]}}